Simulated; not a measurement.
{"formula": "MgAg14Au", "space_group": "Amm2", "property": "plasma frequency and Fermi velocity", "method": {"name": "r²SCAN", "program": "The DFT code and BoltzTraP2 26.3.1", "known_error": "In our tests on 28 metals, its plasma frequencies missed the measured ones by 13% in the median and were mostly too high, most of all in the magnets Fe and FeSn, at 1.7 and 2.6 times the measured."}, "notes": ["BoltzTraP2 interpolated the bands from 16840 irreducible k-points. The sums over the Fermi surface are at 300 K, without spin–orbit coupling. The plasma frequency is Drude's, unscreened. All electrons are taken to have one mean free path λ, which isn't calculated. Correlations that make electrons heavier are left out."], "structure": {"cell": {"a": 9.53, "b": 5.773, "c": 10.08}, "sites": [["Mg", "2a", 0, 0, 0], ["Ag", "2b", 0.5, 0, 0.1675], ["Ag", "2b", 0.5, 0, 0.6673], ["Ag", "4c", 0.2496, 0, 0.3333], ["Ag", "4c", 0.2515, 0, 0.8338], ["Ag", "4d", 0, 0.249, 0.7505], ["Ag", "4e", 0.5, 0.2497, 0.4177], ["Ag", "8f", 0.2501, 0.2492, 0.0836], ["Au", "2a", 0, 0, 0.5009]], "relaxed_in": "r²SCAN", "starting_structure": "a calculated one from the Alexandria database"}, "values": {"plasma_frequency_eV": 7.33, "rms_fermi_velocity_1e5_m_per_s": 11.7, "resistivity_times_mean_free_path_1e-16_ohm_m2": 11.4, "lowest_plasma_frequency_eV": 6.73, "highest_plasma_frequency_eV": 7.68, "resistivity_times_mean_free_path_along_best_axis_1e-16_ohm_m2": 10.5, "resistivity_times_mean_free_path_along_worst_axis_1e-16_ohm_m2": 13.3}, "ground_state": {"method": "r²SCAN", "program": "dft", "energy_above_hull_meV_per_atom": 26, "magnetic_order": "none"}, "notes_on_the_results": {"notes": ["The plasma frequency is 7.68 eV along c, 7.55 along b and 6.73 along a, with a root mean square of 7.33. On their own k-mesh, these sums have 0.26 states per eV and atom at the Fermi level.", "The resistivity times λ is 10.5 × 10⁻¹⁶ Ω m² along c, 10.7 along b and 13.3 along a, with a harmonic mean of 11.4."]}, "run_times": {"this_property": ["r²SCAN single point with band energies, 63 runs (16 atoms, 180 k-points): from 27 s (bands at 63 k-points) to 4.0 min (bands at 469 k-points) on 16 vCPUs, summing to 2.1 h.", "BoltzTraP2, band interpolation and Boltzmann transport, 5 runs (16 atoms, 8 bands): from 12 s (148 irreducible k-points) to 38 s (2,349 irreducible k-points) on 4 vCPUs, summing to 96 s.", "BoltzTraP2, band interpolation and Boltzmann transport, 2 runs (16 atoms, 8 bands): 2.7 min (6,472 irreducible k-points) and 20 min (16,840 irreducible k-points) on 32 vCPUs.", "Together these used 46 vCPU-hours."]}}